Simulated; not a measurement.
{"step": "BH3* + I* → BH2* + HI*", "face": "Mo(110)", "about": "Part of a network of reactions for the thermal atomic layer deposition of Mo on itself. The slab was cut from the crystal at rev-vdW-DF2's lattice (a = 3.149 Å), and is 6.7 Å thick, with its lowest 50% of atoms held. In rev-vdW-DF2's tests of this slab with Cl, CO and an adatom, a finer k-mesh than the energies' moved an energy of adsorption by up to 0.03 eV (1.5%), a wider cell (where the site was the same) by 0.02 eV (0.8%), and more held layers by 0.02 eV (0.9%), where the percentages are of those energies' mean size. ", "method": "Plane-wave PAW DFT in our DFT code. rev-vdW-DF2 made the structures and vibrations, from starts that learned potentials proposed, and r²SCAN+rVV10, optB88-vdW and RPBE are single points on those structures. optB88-vdW is close kin to rev-vdW-DF2, so their agreement shows little, and RPBE has no dispersion, so it binds large fragments too weakly. A star marks what is adsorbed. Each fragment is alone in its cell on a clean face, where a film that grows is crowded and rough. Energies are electronic, with no zero-point energy unless they say so. The slab is Mo64, with its lowest 32 atoms held, in a cell of 1.12 nm² by 22.5 Å, with a dipole correction. Its k-mesh is 2×2 shifted for structures and 3×3 for energies, which are extrapolated from a Gaussian smearing of 0.2 eV. Each energy had a search for lower electronic states. rev-vdW-DF2's also tested for a magnet, and the other methods have spin only where it found one. Reactants and products are each at their lowest found, and apart, from runs that aren't among those timed here.", "search": "The learned potential PET-MAD began 36 scans and 80 guesses with the bonds half made, and refined the lowest.", "known_errors": ["Against 9 binding energies of H, O and small molecules on Ru, Rh and Ir, derived from measurements, the mean absolute error was 0.33 eV (29% of the mean size) in rev-vdW-DF2, 0.49 (43%) in r²SCAN+rVV10, 0.33 (29%) in optB88-vdW and 0.29 (25%) in RPBE. In rev-vdW-DF2, all of them were too strong. RPBE's error is mostly that of NH₃ and two alkanes, which it binds too weakly or not at all. In rev-vdW-DF2, 7 differences between them of over 0.2 eV (0.61 on average) were 25% off, and 100% had the right sign. So rev-vdW-DF2 missed our pass mark (0.2 eV and 25%, with differences under 50% off and 85% right in sign). Trends between faces are barely tested. No measured case had a halogen, a precursor or a large ligand, or was on Mo or a compound.", "A random 162 steps were searched again on PET-MAD alone, about three times as hard and from another seed. In rev-vdW-DF2 its top was over 0.1 eV lower (about 14% of a typical barrier) in 24, and that much higher in 11. Only 10 of the lower ones were converged saddles that lead to the products, and those were at most 0.5 eV lower.", "As a test of the program alone, VASP made r²SCAN+rVV10 single points on the same structures for 1099 steps of smaller fragments without spin. Its barriers differed from our DFT code's by a mean 0.004 eV (0.6% of their mean size), and by at most 0.03."], "outcome": "Its barrier is unknown, which doesn't show that the step is slow. The search with the potential found no path from these reactants to these products.", "reaction_energy_eV": {"rev-vdW-DF2": 2.25, "r²SCAN+rVV10": 2.37, "optB88-vdW": 2.27, "RPBE": 2.17, "range": "0.20 eV, 9% of their mean size (0.12 eV without RPBE)", "signs": "agree"}, "run_times": ["a search for a fragment's poses with the learned potential PET-MAD (68 atoms): 85 s on 16 vCPUs (AMD EPYC).", "a search for a step's saddles with the learned potential PET-MAD (69 atoms): 464 s on 16 vCPUs (AMD EPYC)."]}